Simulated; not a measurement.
{"material": "amorphous Si₇₉Zr₁₆Al₅ oxynitride with 46% N", "family": "silicate glasses and oxynitrides", "design": {"base": "Si", "second": "Al", "second_percent": 5, "third": "Zr", "third_percent": 16, "fourth": null, "fourth_percent": 0, "nitrogen": 46}, "nominal_atomic_percent": {"Al": 1.92, "N": 28.35, "O": 33.28, "Si": 30.32, "Zr": 6.14}, "method": "One cell of this glass, which learned potentials quenched from the melt and DFT then relaxed. One cell's values scatter about the glass's. Springs kept the hot anions from pairing. So fast a quench leaves more disorder than a real glass has, and the composition may really crystallise or unmix. VASP then calculated the cells in r²SCAN+rVV10 at one k-point, without spin. A learned potential proposes how the ions follow a strain or a field, and directions in which it slides are pinned. That can leave one cell's modulus a fifth too high. The moduli are Voigt's averages, an upper bound. Neighbours are counted within 1.32 times the cation's usual distance to its three nearest anions, and their means are over the cations. The mean bond length averages each kind of bond's median. The formation energy is from the elements' crystals and molecules, with no correction. The electrons' responses are plain r²SCAN's. The spectrum is of independent electrons on a finer mesh, with the empty bands raised by HSE06's shift. Tauc's line is fitted where α is 30,000 to 200,000 per cm, and no gap is given where it ends well below the cells' lowest transitions. The index is at 633 nm, from ε∞ in a finite field, with that spectrum's dispersion.", "check_against_measurements": {"summary": "Against measurements on dense films and bulk glasses of oxides and oxynitrides, this method's mean error, and its root-mean-square error in a change, were: density 1% low and 5% (45 cases); Young's modulus 18% low and 21% (29 cases); index 1% high and 3% (34 cases); dielectric constant κ 3% low and 37% (76 cases); Tauc gap 13% low and 23% (31 cases, and 1 with no value). Over amorphous materials of all sorts, they were 1% high and 2% for 50 bond lengths, and 1% high and 13% for 53 coordination numbers. No formation energy or thermal conductivity was compared.", "properties": {"density": {"bar": "met", "least_change_taken_as_resolved": "12%"}, "Young's modulus": {"bar": "missed, with an error in a change of 21% (23% among films), against a bar of 11% and 64% for predicting no change", "least_change_taken_as_resolved": "26%"}, "refractive index": {"bar": "missed, with an error in a change of 4.1% among films, against a bar of 3.5% and 19% for predicting no change", "least_change_taken_as_resolved": "7%"}, "dielectric constant κ": {"bar": "missed, with an error in a change of 37% (45% among films), against a bar of 15% and 90% for predicting no change", "least_change_taken_as_resolved": "45%"}, "Tauc gap": {"bar": "missed, with an error in a change of 23%, against a bar of 9% and 39% for predicting no change", "least_change_taken_as_resolved": "26%"}, "mean bond length": {"bar": "missed, with an error in a change of 2.7% among films, against a bar of 2% and 22% for predicting no change", "least_change_taken_as_resolved": "4%"}, "mean coordination number": {"bar": "missed, with an error in a change of 13% (15% among films), against a bar of 10% and 69% for predicting no change", "least_change_taken_as_resolved": "17%"}}}, "atoms_in_the_cell": {"Al": 2, "N": 28, "O": 33, "Si": 30, "Zr": 6}, "density_g_per_cm3": 3.174, "youngs_modulus_gpa": 148.125, "mean_coordination": 4.316, "mean_bond_length_angstrom": 1.803, "formation_energy_ev_per_atom": -2.148, "static_dielectric_constant": 8.237, "refractive_index": 1.871, "tauc_gap_ev": 3.912, "bulk_modulus_gpa": 102.804, "shear_modulus_gpa": 58.786, "electronic_dielectric_constant": 3.395, "hse06_gap_between_levels_at_gamma_ev": 3.736, "failures": [], "structure_from_the_learned_potential": {"cubic_cell_side_angstrom": 10.755, "positions_angstrom": {"Al": [[1.264, 1.359, 0.882], [9.311, 1.252, 5.879]], "N": [[7.654, 5.205, 9.593], [5.667, 6.155, 7.673], [3.29, 5.575, 3.408], [2.677, 5.746, 0.689], [0.695, 7.257, 7.454], [2.972, 1.122, 7.448], [0.088, 10.71, 0.717], [3.503, 2.505, 9.794], [9.953, 8.727, 2.8], [4.282, 10.64, 9.677], [0.726, 8.864, 9.333], [7.03, 3.736, 7.182], [8.517, 8.932, 0.815], [7.36, 8.619, 5.81], [1.534, 3.16, 0.705], [7.436, 10.496, 9.463], [6.739, 7.997, 9.439], [5.254, 2.006, 5.828], [0.421, 4.872, 5.929], [3.018, 6.748, 8.899], [1.362, 3.291, 8.386], [8.676, 6.157, 1.445], [8.702, 0.429, 2.407], [0.025, 2.277, 6.279], [9.035, 2.286, 4.387], [7.866, 1.021, 7.102], [7.462, 7.925, 3.284], [0.919, 4.789, 2.649]], "O": [[7.26, 5.903, 5.394], [2.85, 9.168, 7.717], [1.082, 7.413, 4.667], [9.954, 0.412, 8.856], [4.967, 4.733, 5.444], [5.71, 1.866, 8.477], [3.304, 6.487, 6.169], [5.116, 6.038, 10.332], [5.195, 7.25, 4.587], [4.726, 3.831, 1.466], [1.567, 0.775, 9.806], [5.717, 1.659, 0.45], [5.913, 9.533, 0.823], [3.667, 8.304, 0.212], [3.572, 10.353, 1.681], [9.476, 10.11, 5.461], [4.884, 2.087, 3.074], [1.55, 7.567, 2.193], [3.651, 4.407, 7.766], [2.452, 3.034, 4.571], [9.625, 7.245, 5.634], [5.123, 10.106, 7.142], [3.698, 0.269, 4.325], [10.173, 4.583, 0.009], [9.593, 4.262, 7.984], [6.347, 0.176, 4.129], [10.003, 2.851, 2.091], [1.6, 9.764, 3.528], [8.28, 2.479, 9.341], [9.135, 8.702, 7.771], [9.675, 6.849, 9.636], [7.3, 2.803, 2.205], [2.048, 1.388, 2.499]], "Si": [[6.367, 6.342, 9.292], [2.076, 6.049, 2.286], [10.292, 7.846, 8.595], [6.821, 7.346, 4.726], [8.995, 5.75, 10.653], [8.121, 3.919, 8.552], [9.029, 8.645, 6.129], [0.368, 6.582, 5.902], [8.39, 0.938, 8.785], [8.673, 2.078, 2.765], [0.166, 3.993, 1.322], [4.88, 1.527, 9.818], [3.795, 10.453, 7.976], [2.759, 10.753, 3.037], [3.675, 6.773, 10.54], [8.622, 7.661, 2.049], [4.37, 9.736, 0.398], [5.768, 2.635, 1.751], [4.113, 6.056, 4.77], [1.933, 8.031, 8.347], [6.472, 2.088, 7.039], [2.242, 1.879, 8.763], [9.605, 10.012, 1.597], [0.784, 8.371, 3.367], [7.188, 9.232, 10.578], [0.299, 10.432, 9.813], [3.932, 6.009, 7.604], [5.101, 1.102, 4.406], [0.148, 3.675, 7.224], [6.31, 5.085, 6.422]], "Zr": [[3.027, 3.539, 2.56], [7.943, 9.865, 3.86], [3.407, 2.888, 6.326], [2.542, 4.259, 9.883], [6.785, 9.325, 7.801], [0.177, 3.336, 4.478]]}}, "structure_relaxed_by_dft": {"cubic_cell_side_angstrom": 10.735, "positions_angstrom": {"Al": [[1.267, 1.367, 0.874], [9.307, 1.228, 5.882]], "N": [[7.633, 5.198, 9.566], [5.657, 6.131, 7.652], [3.279, 5.571, 3.411], [2.673, 5.731, 0.707], [0.696, 7.234, 7.45], [2.968, 1.123, 7.42], [0.098, 10.692, 0.719], [3.492, 2.506, 9.779], [9.928, 8.711, 2.796], [4.275, 10.626, 9.655], [0.728, 8.844, 9.321], [7.024, 3.721, 7.154], [8.516, 8.894, 0.796], [7.354, 8.593, 5.808], [1.525, 3.168, 0.723], [7.418, 10.482, 9.458], [6.718, 7.996, 9.405], [5.253, 1.995, 5.804], [0.442, 4.855, 5.91], [3.01, 6.709, 8.889], [1.338, 3.288, 8.395], [8.65, 6.129, 1.452], [8.671, 0.425, 2.378], [0.025, 2.28, 6.262], [8.998, 2.242, 4.39], [7.841, 0.981, 7.092], [7.45, 7.926, 3.282], [0.908, 4.809, 2.648]], "O": [[7.246, 5.885, 5.359], [2.853, 9.137, 7.709], [1.077, 7.419, 4.672], [9.942, 0.407, 8.838], [4.945, 4.721, 5.44], [5.695, 1.875, 8.458], [3.279, 6.474, 6.163], [5.109, 6.026, 10.311], [5.175, 7.25, 4.594], [4.728, 3.848, 1.463], [1.57, 0.782, 9.788], [5.712, 1.664, 0.446], [5.9, 9.505, 0.828], [3.646, 8.293, 0.184], [3.563, 10.322, 1.683], [9.482, 10.073, 5.464], [4.887, 2.078, 3.057], [1.56, 7.58, 2.195], [3.639, 4.382, 7.746], [2.449, 3.023, 4.544], [9.602, 7.195, 5.645], [5.112, 10.089, 7.108], [3.698, 0.259, 4.316], [10.136, 4.551, 0.006], [9.575, 4.282, 7.954], [6.348, 0.16, 4.123], [9.989, 2.863, 2.138], [1.57, 9.78, 3.538], [8.274, 2.477, 9.309], [9.118, 8.679, 7.766], [9.657, 6.828, 9.632], [7.297, 2.819, 2.193], [2.057, 1.395, 2.482]], "Si": [[6.355, 6.34, 9.266], [2.069, 6.057, 2.297], [10.275, 7.824, 8.593], [6.801, 7.341, 4.713], [8.965, 5.724, 10.635], [8.108, 3.919, 8.523], [9.019, 8.605, 6.125], [0.381, 6.558, 5.897], [8.375, 0.93, 8.776], [8.646, 2.064, 2.766], [0.158, 3.999, 1.334], [4.864, 1.53, 9.799], [3.784, 10.437, 7.951], [2.751, 0.004, 3.03], [3.669, 6.755, 10.531], [8.605, 7.638, 2.045], [4.359, 9.719, 0.392], [5.764, 2.645, 1.743], [4.093, 6.052, 4.764], [1.936, 8.003, 8.345], [6.461, 2.075, 7.021], [2.237, 1.88, 8.732], [9.586, 9.989, 1.58], [0.777, 8.373, 3.368], [7.174, 9.213, 10.559], [0.306, 10.413, 9.8], [3.924, 5.986, 7.588], [5.1, 1.091, 4.387], [0.155, 3.676, 7.209], [6.302, 5.069, 6.398]], "Zr": [[3.018, 3.549, 2.534], [7.959, 9.858, 3.859], [3.42, 2.891, 6.287], [2.529, 4.258, 9.873], [6.782, 9.336, 7.777], [0.152, 3.319, 4.448]]}}, "run_times": ["melt and quench on the learned potential PET-MAD-S 1.6, 6 runs (99 atoms): 2,876 to 6,557 s each on 4 vCPUs (AMD EPYC, Intel Xeon).", "r²SCAN+rVV10 relaxation in VASP, 6 runs (99 atoms): 186 to 415 s each on 16 vCPUs (AMD EPYC, Intel Xeon).", "r²SCAN response to a field in VASP, 4 runs (99 atoms): 745 to 1,683 s each on 16 vCPUs (AMD EPYC, Intel Xeon).", "r²SCAN+rVV10 force constants in VASP, 4 runs (99 atoms): 307 to 394 s each on 16 vCPUs (Intel Xeon).", "r²SCAN+rVV10 elastic constants in VASP, 5 runs (99 atoms): 519 to 635 s each on 16 vCPUs (AMD EPYC, Intel Xeon).", "HSE06 levels in VASP, 4 runs (99 atoms): 101 to 178 s each on 16 vCPUs (AMD EPYC, Intel Xeon).", "r²SCAN optical spectrum in VASP, 4 runs (99 atoms): 410 to 584 s each on 16 vCPUs (AMD EPYC, Intel Xeon).", "r²SCAN+rVV10 elastic constants in VASP, with no result: 1,055 s on 16 vCPUs (AMD EPYC)."]}